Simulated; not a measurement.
{"formula": "Ni2MnTe3", "space_group": "P2_1/m", "property": "magnetic ground state among collinear orders", "method": {"name": "r²SCAN+rVV10", "program": "dft", "known_error": "On metals of V to Ni other than oxides and halides in our tests, it told rightly whether a magnet has a net moment or is an antiferromagnet in 82 of 96, made strong magnets' net moments 14% too large on average, and gave moments to 13 of 22 that have no magnetic order. Its competing phases and elements may have used any of our builds. Put on one zero, their energies agreed within 0.13 meV per atom in nine of ten, but about one magnetic run in fifty ended in another state."}, "notes": ["The moments are spins alone, and a site's is that within a sphere whose radius is about 0.4 of its atom's shortest bond.", "A label such as Ni1 counts that element's sites, in the structure's order.", "The values with spin–orbit coupling rest on a further run, with no atom moved and the spins started along c. All the others leave it out.", "The polarisation is averaged over about 0.1 eV.", "Moments that are too large can reverse the polarisation's sign, as they do in iron.", "In our tests, without rVV10, r²SCAN made most magnetic metals' net moments too large, a few by over half. A weak moment can be several times too large, and even a large one may not be real."], "caution": "Some of these results are doubtful; see the notes after them.", "structure": {"cell": {"a": 7.312, "b": 3.778, "c": 9.917, "beta": 105.44}, "sites": [["Ni", "2e", 0.0424, 0.25, 0.4264], ["Ni", "2e", 0.5994, 0.25, 0.0917], ["Mn", "2e", 0.203, 0.25, 0.7026], ["Te", "2e", 0.5765, 0.25, 0.8357], ["Te", "2e", 0.7296, 0.25, 0.5002], ["Te", "2e", 0.9558, 0.25, 0.1647]], "relaxed_in": "r²SCAN+rVV10", "starting_structure": "a calculated one from the Open Quantum Materials Database"}, "values": {"magnetic_order": "ferrimagnetic", "kind_of_order_is_decided_in_this_method": false, "net_moment_μB_per_formula_unit": 2.5, "magnetisation_T": 0.22, "site_moments_μB": {"Ni1": -0.44, "Ni2": -0.37, "Mn": 3.79, "Te1": -0.08, "Te2": -0.1, "Te3": -0.12}, "spin_polarisation_at_fermi_level_percent": 34, "with_spin_orbit": {"sizes_of_spin_moments_μB": {"Ni": 0.44, "Mn": 3.79}, "net_spin_moment_μB_per_formula_unit": 2.42}, "without_it_on_the_same_k_points": {"sizes_of_spin_moments_μB": {"Ni": 0.45, "Mn": 3.78}, "net_spin_moment_μB_per_formula_unit": 2.38}, "list_of_orders": [{"order": "parallel spins on Mn with Ni1 and Ni2 opposed", "energy_meV_per_magnetic_atom": 0}, {"order": "spins opposed in none of the Mn–Mn pairs at 3.77 Å, none at 4.71 Å, none at 6.61 Å, all at 6.92 Å and all at 7.32 Å", "energy_meV_per_magnetic_atom": 12.2}, {"order": "spins opposed in none of the Mn–Mn pairs at 3.77 Å, none at 4.71 Å, all at 6.61 Å, none at 6.92 Å and none at 7.32 Å", "energy_meV_per_magnetic_atom": 16.3}, {"order": "spins opposed in none of the Mn–Mn pairs at 3.77 Å, none at 4.71 Å, all at 6.61 Å, all at 6.92 Å and all at 7.32 Å", "energy_meV_per_magnetic_atom": 19.1}, {"order": "spins opposed in all of the Mn–Mn pairs at 3.77 Å, half at 4.71 Å, half at 6.61 Å, half at 6.92 Å and none at 7.32 Å (0.1 μB on Ni)", "energy_meV_per_magnetic_atom": 72}]}, "ground_state": {"method": "r²SCAN+rVV10", "program": "dft", "energy_above_hull_meV_per_atom": 49}, "notes_on_the_results": {"notes": ["By their coarse meshes of k-points, the list's energies can be several meV off.", "The magnetic order is undecided, since the lowest states are too close to rank with confidence. One of them has opposed spins and no net moment, and the values are for another.", "No state is clearly lower than this one, of those found from 43 collinear starts. The list's distances and energies, per Mn, are from rougher runs with fewer k-points, on the structure relaxed from parallel spins. With the two compared states relaxed and with the full k-points, the best other state lies 0.4 meV per Mn lower. That is so slight that the state that parallel spins led to is shown by convention. The list leaves out further states, from +70 up."]}}